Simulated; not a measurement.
{"fragment": "SiHCl2", "formula": "SiHCl2", "face": "δ-Ni₂Si(100)", "about": "Part of a network of reactions for the thermal atomic layer deposition of Ni2Si on itself. The slab was cut from the crystal at rev-vdW-DF2's lattice (a = 5.016, b = 3.715, c = 7.040 Å), and is 6.9 Å thick, with its lowest 44% of atoms held and Ni outermost. In rev-vdW-DF2 it had the lowest surface energy, by only 1 to 3%, of 57 endings of 9 low-index faces that aren't polar, each in its smallest cell, at chemical potentials midway between those of the film's equilibria with its two neighbouring solids. In rev-vdW-DF2's tests of this slab with Cl, CO and an adatom, a finer k-mesh than the energies' moved an energy of adsorption by up to 0.007 eV (0.5%), a wider cell (where the site was the same) by 0.009 eV (0.7%), and more held layers by 0.07 eV (5.0%), where the percentages are of those energies' mean size. The film is taken to be this form of the crystal, though it may grow in another, or be amorphous.", "method": "Plane-wave PAW DFT. rev-vdW-DF2 made the structures and vibrations, from starts that learned potentials proposed, and r²SCAN+rVV10, optB88-vdW and RPBE are single points on those structures. optB88-vdW is close kin to rev-vdW-DF2, so their agreement shows little, and RPBE has no dispersion, so it binds large fragments too weakly. A star marks what is adsorbed. Each fragment is alone in its cell on a clean face, where a film that grows is crowded and rough. Energies are electronic, with no zero-point energy unless they say so. The slab is Ni48Si24, with its lowest 32 atoms held, in a cell of 1.05 nm² by 22.5 Å, with a dipole correction. Its k-mesh is 2×2 shifted for structures and 3×3 for energies, which are extrapolated from a Gaussian smearing of 0.2 eV. Each energy had a search for lower electronic states. rev-vdW-DF2's also tested for a magnet, and the other methods have spin only where it found one. Free molecules and solids were relaxed in rev-vdW-DF2 too, in cells and meshes of their own, and each method has one cutoff for them and the slab. Atoms count as bonded within 1.22 times the sum of their covalent radii plus 0.1 Å, and hollows of different stacking aren't told apart. Wavenumbers are with the slab held still, so by the reduced mass the stretch of a bond to one of its atoms is too low, by up to about half where that atom is much the lighter.", "search": "The learned potential PET-MAD relaxed 112 starts, which were made by docking it at random sites. It then tried 64 changes to the lowest. Another learned potential relaxed 144 more starts. DFT relaxed 5 of the proposed structures.", "known_errors": ["Against 9 binding energies of H, O and small molecules on Ru, Rh and Ir, derived from measurements, the mean absolute error was 0.33 eV (29% of the mean size) in rev-vdW-DF2, 0.49 (43%) in r²SCAN+rVV10, 0.33 (29%) in optB88-vdW and 0.29 (25%) in RPBE. In rev-vdW-DF2, all of them were too strong. RPBE's error is mostly that of NH₃ and two alkanes, which it binds too weakly or not at all. In rev-vdW-DF2, 7 differences between them of over 0.2 eV (0.61 on average) were 25% off, and 100% had the right sign. So rev-vdW-DF2 missed our pass mark (0.2 eV and 25%, with differences under 50% off and 85% right in sign). Trends between faces are barely tested. No measured case had a halogen, a precursor or a large ligand, or was on Mo or a compound.", "A random 75 early fragments were searched again, about three times as hard and from another seed. In rev-vdW-DF2 that found a state over 0.1 eV lower (3% of a mean formation energy) in 6 of them, by at most 0.8 eV. The larger ones among them had had about 50 to 65 starts on PET-MAD, where later ones have 112."], "first_starts_that_became_something_else_on_PET-MAD": {"SiHCl* + Cl*": 3, "SiH* + 2 Cl*": 2, "SiCl2* + H*": 2}, "formation_energy_eV": {"reaction": "2 HCl(g) + SiH4(g) → SiHCl2* + 2.5 H2(g)", "rev-vdW-DF2": -3.38, "r²SCAN+rVV10": -3.76, "optB88-vdW": -3.24, "RPBE": -2.33, "range": "1.43 eV, 45% of their mean size (0.52 eV without RPBE)", "signs": "agree"}, "in_rev-vdW-DF2": {"bonded": "Si to 3 Ni; H to 1 Ni; Cl to 1 Ni", "bonds_to_the_slab_Å": {"Si2–Ni(s)": [2.21, 2.3, 2.49], "H3–Ni(s)": [1.6], "Cl4–Ni(s)": [2.32]}, "own_bonds_Å": {"Cl1–Si2": 2.07, "Si2–H3": 1.69, "Si2–Cl4": 2.21}, "bader_charge_e": -0.03, "bader_charges_e": {"Cl1": -0.73, "Si2": 1.78, "H3": -0.45, "Cl4": -0.62}, "work_function_eV": {"clean": 4.95, "with_it": 5.11}, "d_band_centre_of_the_bonded_atoms_when_clean_eV": -1.52, "largest_move_of_a_slab_atom_Å": 0.36, "wavenumbers_cm-1": "54 79 98 141 166 214 255 390 513 527 1054 1564", "poses_and_their_eV_above_it_on_the_structures_mesh": [["Si to 3 Ni; H to 1 Ni; Cl to 1 Ni", 0.0], ["Cl to 1 Ni; Si to 2 Ni and 1 Si; H to 1 Ni", 0.05], ["Si to 2 Ni; H to 1 Ni", 0.11], ["Cl to 1 Ni (×2); Si to 3 Ni", 0.15], ["Cl to 1 Ni; Si to 2 Ni and 1 Si; H to 1 Ni", 0.23]], "structure_Å": "Cl1 0.00 0.00 2.36; Si2 1.09 1.30 1.17; H3 2.69 1.00 1.62; Cl4 0.88 3.17 2.32; Ni(s) 0.87 1.18 -1.31; Ni(s) 2.90 0.67 0.06; Ni(s) 0.27 3.15 0.08"}, "run_times": ["a search for a fragment's poses with the learned potential PET-MAD (76 atoms): 260 s on 16 vCPUs (AMD EPYC).", "relaxations with a learned potential, and not DFT (76 atoms): 19 s on one shared H100.", "rev-vdW-DF2 relaxation of a slab, 6 runs (72 to 76 atoms): 23 to 74 s each on 16 vCPUs (AMD EPYC).", "rev-vdW-DF2 single point on a slab, with a search for lower electronic states, 4 runs (72 to 76 atoms): 21 to 200 s each on 16 vCPUs (AMD EPYC).", "r²SCAN+rVV10 single point on a slab, with a search for lower electronic states, 2 runs (72 to 76 atoms): 89 to 388 s each on 16 vCPUs (AMD EPYC, Intel Xeon).", "optB88-vdW single point on a slab, with a search for lower electronic states, 2 runs (72 to 76 atoms): 32 to 38 s each on 16 vCPUs (AMD EPYC).", "RPBE single point on a slab, with a search for lower electronic states, 2 runs (72 to 76 atoms): 26 to 46 s each on 16 vCPUs (AMD EPYC).", "rev-vdW-DF2 force constants of an adsorbate by finite differences in the DFT code (76 atoms): 554 s on 16 vCPUs (Intel Xeon)."]}